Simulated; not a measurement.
{"property": "binding energies and charge levels of a defect pair", "host": "3C-SiC", "formula": "SiC", "space_group": "F-43m", "defect": "Al on a site of Si next to O on a site of C", "symbol": "Al_Si–O_C", "method": "The defects' values and the gaps are calculated by DFT, and not measured. The main ones are the hybrid HSE06's, with r²SCAN's beside them where those were obtained. The program is the DFT code, a plane-wave PAW code, at 420 eV, with one mean-value k-point in each supercell. In every functional the cell is held at r²SCAN's lattice, and the host's sites and the distances between them are r²SCAN's. At each charge r²SCAN relaxed many starts in the small cell (sites, bonds made or broken, spins and random moves), and the best of those in the main cell. HSE06 then relaxed the best few at the charges that might be stable, with further starts where a carrier might settle on one atom. In the main cell the lowest states' energies add r²SCAN's change from that k-point to a 2×2×2 mesh. Charged cells have Kumagai and Oba's correction (Phys. Rev. B 89, 195205), by our own code, with the static permittivity. Band edges are the perfect crystal's in the same functional, a hybrid's from a coarse mesh plus r²SCAN's change to a fine one, and they aren't shifted to the measured gap. As a check of the size, r²SCAN's lowest structures were relaxed again in the large cell. There is no spin–orbit coupling, dispersion term or vibrational energy. Each run's spin is collinear and fixed. Open shells with no net spin were tried only on dangling bonds in a covalent crystal, or where some moments had turned over by themselves. Holes on separate anions were mostly tried only with parallel spins, so their net spin is undecided.", "known_error": "Against 60 measured levels of pairs, most of them in Si and none a deep one in an oxide, this method's HSE06 missed by 0.09 eV on average and by at most 0.42, so close levels or spins may be in the wrong order, and 14 of the 60 came out metastable or at or beyond a band's edge. Against 18 measured binding energies HSE06 missed by 0.21 eV on average and by at most 0.74, nearly always binding too strongly. Other functionals' values weren't checked against measurements. Levels in wide-gap oxides and nitrides are probably less sure, since they move with the share of exact exchange. The large cell moved about 95% of r²SCAN's levels and bindings by 0.09 eV or less, though it tends to move a layered host's further. Searching 61 defects again, with three times the random moves, found a lower state in HSE06 for 5 of them, by 0.2 to 0.5 eV, and at 7 of 183 stable charges.", "definitions": "The two parts are nearest neighbours of their kinds of site, and an interstitial lies beside its partner or on an atom beside it. A binding energy is the separate parts' energy less the pair's, so it's positive where they attract. At a fixed charge the parts share it in the cheapest way that their counted states allow, which may leave a hole (h⁺) or an electron (e⁻) to the crystal. At a given Fermi level each has its own stable charge, and electrons come and go at that level. A neutral defect is the lowest of its neutral state and its charged ones with their carriers given to the crystal, at the band's edge or self-trapped. Each charge has the lowest sites, shape and spin that were found for it, so a level may join states on unlike sites. Levels are thermodynamic. Stable charges, structures and unlabelled values are HSE06's. A level at or just beyond an edge is of a localised state, and may lie inside the real gap, above all where HSE06's is too narrow. Another functional's values are for the same charges, from its own valence band, and may lie outside its own gap. They're left out where no such state was obtained in it, or its lowest isn't counted. A state isn't counted if a carrier has over 30% of its weight spread on the far half of the atoms, so shallow, hydrogen-like levels are missing, and such a donor or acceptor shows as charged across the gap. Nor is one in which the host breaks down at an extreme charge, by joining its anions with more holes than the parts bring or by further atoms leaving their sites, though most that have a milder charge's shape do count, as do most pairs with v_O at +2. Such states weren't searched in full. A state's energy is its cell's less the perfect cell's, with its electrons exchanged at the valence band's top and no reservoir for its atoms. Its nearest atoms are in Å from its middle. An atom's moment is the spin in its share of the cell, which can be a neighbour's dangling bond's. A small v is a vacancy.", "notes_with_values_in_HSE06_unless_they_name_another_method": ["Some of these results are doubtful; see the notes after them."], "band_gap_eV": {"HSE06": 2.23, "r2SCAN": 1.71}, "binding_energies": {"at_fixed_charge": [{"reaction": "Al_Si(-1) + O_C(+2) → Al_Si–O_C(+1)", "binding_eV": {"HSE06": 1.81, "r2SCAN": 1.78, "r2SCAN_in_the_large_cell": 1.78}}], "by_fermi_level_in_HSE06": [{"fermi_level": "the valence band's top", "reaction": "Al_Si(0) + O_C(+2) + e⁻ → Al_Si–O_C(+1)", "binding_eV": {"HSE06": 1.57}}, {"fermi_level": "mid-gap", "reaction": "Al_Si(-1) + O_C(+2) → Al_Si–O_C(+1)", "binding_eV": {"HSE06": 1.81}}, {"fermi_level": "the conduction band's bottom", "reaction": "Al_Si(-1) + O_C(0) → Al_Si–O_C(+1) + 2 e⁻", "binding_eV": {"HSE06": 1.45}}], "between_neutral_defects_in_HSE06": {"binding_eV": {"HSE06": 3.44}, "with_their_carriers_in_the_crystal": ["Al_Si–O_C(+1)"]}, "further_apart_in_r2SCAN": {"charge": 1, "about": "Some pairings beyond nearest neighbours, on the nearest pair's kinds of site, each relaxed once at its spin, with no search. A negative energy means that it's bound more strongly.", "pairings": [{"sites_apart_Å": 3.61, "energy_above_the_nearest_pair_eV": {"r2SCAN": 1.03}}]}}, "stable_charges_in_HSE06": [1], "charge_transition_levels": [], "parts_alone": {"Al_Si": {"stable_charges_in_HSE06": [0, -1], "charge_transition_levels": [{"transition": "(0/-1)", "above_valence_band_eV": {"HSE06": 0.24}, "below_conduction_band_in_HSE06_eV": 1.99}]}, "O_C": {"stable_charges_in_HSE06": [2, 1, 0], "charge_transition_levels": [{"transition": "(+2/+1)", "above_valence_band_eV": {"HSE06": 1.89, "r2SCAN": 1.44, "r2SCAN_in_the_large_cell": 1.39}, "below_conduction_band_in_HSE06_eV": 0.34}, {"transition": "(+1/0)", "above_valence_band_eV": {"HSE06": 2.2, "r2SCAN": 1.74, "r2SCAN_in_the_large_cell": 1.66}, "below_conduction_band_in_HSE06_eV": 0.02}]}}, "states": [{"method": "HSE06, with r²SCAN's change to the finer mesh in its energy", "charge": 1, "stable_for_fermi_levels_eV": [0.0, 2.23], "net_spin_μB": 0, "structure": "One O lies on a 4-fold site of C, with 3 Si at 1.95 Å and 1 Al at 2.10 Å. One Al lies on a 4-fold site of Si, with 3 C at 1.94 Å and 1 O at 2.10 Å. Those two atoms are 2.10 Å apart.", "energy_eV": {"HSE06": -218.903}, "of_which_Kumagai_Oba_correction_eV": 0.142, "nearest_atoms": ["O 0.61 0.60 0.61", "Al -0.61 -0.60 -0.61", "C 0.60 -1.68 -1.68", "C -1.68 0.60 -1.68", "C -1.68 -1.68 0.60", "Si 1.69 -0.60 1.69", "Si -0.60 1.69 1.69", "Si 1.69 1.69 -0.60"]}], "search": {"charges_tried": [-1, 0, 1, 2, 3], "r2SCAN_relaxations_in_the_small_cell": 198, "r2SCAN_relaxations_in_the_main_cell": 7, "HSE06_relaxations": 3}, "host_crystal": {"lattice": "relaxed in r²SCAN", "primitive_cell_Å": ["2.1781 -2.1781 0.0000", "-2.1781 0.0000 -2.1781", "2.1781 2.1781 0.0000"], "atoms_Å": ["Si 0.0000 0.0000 0.0000", "C 1.0891 -1.0891 -1.0891"], "static_permittivity_in_r2SCAN_xx_yy_zz": [9.8, 9.8, 9.8], "supercells": {"small": {"atoms": 90, "nearest_image_Å": 10.2}, "main": {"atoms": 216, "nearest_image_Å": 13.1, "matrix": [[-3, 0, 3], [-3, 0, -3], [-3, -6, -3]], "k_point": [0.23, -0.23, -0.25]}, "large": {"atoms": 512, "nearest_image_Å": 17.4}}}, "notes_on_the_results": {"notes_with_values_in_HSE06_unless_they_name_another_method": ["Al_Si(0) is at one k-point alone, with no change to the finer mesh."]}, "run_times": ["search of many r²SCAN relaxations, four at a time, in the small cell, 9 runs (90 atoms): 395 to 886 s each on 16 vCPUs (AMD EPYC, Intel Xeon).", "r²SCAN relaxation, in the main cell, 9 runs: 47 to 137 s each on 8 vCPUs (AMD EPYC, Intel Xeon).", "HSE06 band edges, in the primitive cell (2 atoms): 6 s on 32 vCPUs (AMD EPYC).", "r²SCAN band edges, in the primitive cell, 2 runs (2 atoms): 4 to 17 s each on 32 vCPUs (AMD EPYC).", "HSE06 relaxation, in the main cell, 4 runs: 5 to 11 s each on one H100.", "r²SCAN single point, in the main cell on 2×2×2 k-points, 8 runs: 59 to 124 s each on 16 vCPUs (AMD EPYC).", "r²SCAN single point, in the main cell, 3 runs: 33 to 51 s each on 8 vCPUs (AMD EPYC).", "r²SCAN relaxation, in the large cell, 3 runs: 6 to 10 s each on one H100."]}